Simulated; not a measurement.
{"formula": "YRuGa2", "space_group": "P2_1/m", "property": "relaxed structure and formation energy", "method": {"name": "r²SCAN", "program": "dft", "known_error": "On alloys and other crystals with few anions or none in our tests, it missed measured formation enthalpies by 0.05 eV per atom and volumes by 1.5% on average. Its competing phases and elements may have used any of our builds. Put on one zero, their energies agreed within 0.13 meV per atom in nine of ten, but about one magnetic run in fifty ended in another state."}, "notes": ["A learned potential took the relaxation's first steps, and DFT finished it. No distortion of lower symmetry was looked for, except any that an order of spins or orbitals brings, so the crystal may be unstable against one.", "The hull is built from a list of measured and predicted phases of these elements, in the same method. Most of those were relaxed by a learned potential and then loosely by DFT, which in a few left the potential's cell as it was.", "In our tests the cohesive energies of 22 transition metals missed by 0.4 eV per atom on average, and a compound carries its elements' errors in proportion.", "The states at the Fermi level are averaged over about 0.1 eV.", "The formation energy is relative to hcp Y (ferromagnetic in r²SCAN, unlike the real metal; the moments lower that metal by about 40 meV per Y atom), hcp Ru and α-Ga."], "structure": {"cell": {"a": 4.394, "b": 6.43, "c": 5.361, "beta": 107.83}, "sites": [["Y", "2e", 0.0561, 0.25, 0.1497], ["Ru", "2e", 0.8584, 0.25, 0.5975], ["Ga", "4f", 0.4021, 0.0533, 0.7185]], "relaxed_in": "r²SCAN", "before_relaxation": {"source": "a calculated one from the Alexandria database", "space_group": "P2_1/m", "cell": {"a": 4.422, "b": 6.492, "c": 5.397, "beta": 108.06}, "sites": [["Y", "2e", 0.0577, 0.25, 0.1505], ["Ru", "2e", 0.8558, 0.25, 0.5978], ["Ga", "4f", 0.4008, 0.0523, 0.7214]]}}, "values": {"formation_energy_eV_per_atom": -0.622, "energy_above_hull_meV_per_atom": 18, "cohesive_energy_eV_per_atom": 4.65, "band_gap_eV": 0.0, "states_at_fermi_level_per_eV_per_atom": 0.48, "unenhanced_sommerfeld_coefficient_mJ_per_K2_per_mol_of_atoms": 1.13, "density_g_per_cm3": 7.59, "volume_Å3_per_atom": 18.02, "magnetic_order": "none", "dimensions_of_bonding": 3, "is_polar": false, "nearest_neighbours_Å": {"Ga–Ga": 2.53, "Ru–Ga": 2.6, "Y–Ru": 2.79}, "neighbours": {"Y": "2 Ru at 2.79 and 2.82 Å, 10 Ga at 2.99 to 3.38 Å and 2 Y at 3.56 Å [2 more Ru at 3.46 Å]", "Ru": "6 Ga (2 at 2.60 and 4 at 2.61 Å) and 2 Y at 2.79 and 2.82 Å", "Ga": "3 Ga (1 at 2.53, 1 at 2.82 and 1 at 2.96 Å), 3 Ru (1 at 2.60 and 2 at 2.61 Å) and 5 Y at 2.99 to 3.38 Å"}, "shortest_distances_of_other_pairs_Å": {"Ru–Ru": 3.71}, "lowest_mixture_of_other_formulas": [{"formula": "Y8Ru11Ga21", "space_group": "C222", "share_of_atoms": 0.625, "formation_energy_eV_per_atom": -0.613, "structure_is_by_analogy": true}, {"formula": "Y2RuGa3", "space_group": "P6_3/mmc", "share_of_atoms": 0.281, "formation_energy_eV_per_atom": -0.711, "structure_is_from": "Alexandria"}, {"formula": "YRuGa", "space_group": "Pnma", "share_of_atoms": 0.094, "formation_energy_eV_per_atom": -0.606, "structure_is_from": "OQMD"}], "energy_above_that_mixture_meV_per_atom": 18}, "notes_on_the_results": {"notes": ["Another structure of this formula, one from Alexandria in space group Pnma, lies 13 meV per atom below the crystal. That structure has a formation energy of −0.635 eV per atom and 18.5 Å³ per atom, and is listed with 16 atoms in its primitive cell. On its own mesh of k-points, that structure's gap is zero in r²SCAN.", "No lower state came from starting with parallel or opposed spins."]}, "run_times": {"relaxation_and_ground_state": ["The learned potential PET-MAD, first guess at the structure, which DFT may not use (8 atoms): 17 s on 4 vCPUs (Intel Xeon).", "r²SCAN single point, 7 runs (8 atoms): from 11 s (240 k-points, light settings) to 69 s (240 k-points, spin-polarised, light settings) on 4 vCPUs (Intel Xeon), summing to 3.7 min.", "r²SCAN single point, 5 runs: from 8 s (8 atoms, 630 k-points) to 16 s (16 atoms, 120 k-points, spin-polarised, light settings) on 16 vCPUs (AMD EPYC), summing to 69 s.", "r²SCAN relaxation (8 atoms, 252 k-points, 6 steps): 10 s on 16 vCPUs (AMD EPYC).", "r²SCAN single point with band energies (8 atoms, 320 k-points, bands at 416 k-points): 11 s on 16 vCPUs (AMD EPYC).", "Together these used 40 vCPU-minutes."]}}